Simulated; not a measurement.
{"formula": "PtAlO4", "space_group": "I4_1md", "property": "magnetic ground state among collinear orders", "method": {"name": "r²SCAN", "program": "dft", "known_error": "On oxides and halides that come out as metals without a U in our tests, it told rightly whether a magnet has a net moment or is an antiferromagnet in 25 of 44, and gave moments to 32 of 38 that have no magnetic order. Its competing phases and elements may have used one too. Put on one zero, their energies agreed within 0.13 meV per atom in nine of ten, but about one magnetic run in fifty ended in another state."}, "notes": ["The moments are spins alone, and a site's is that within a sphere whose radius is about 0.4 of its atom's shortest bond.", "A label such as O1 counts that element's sites, in the structure's order.", "The values with spin–orbit coupling rest on a further run, with no atom moved and the spins started along c. All the others leave it out.", "Without a U, r²SCAN can turn an insulating oxide or halide with moments into a metal.", "r²SCAN can give a metal moments that are too large, or that the real one lacks, and can choose the wrong order."], "caution": "Some of these results are doubtful; see the notes after them.", "values": {"magnetic_order": "ferromagnetic", "kind_of_order_is_decided_in_this_method": true, "net_moment_μB_per_formula_unit": 1.0, "magnetisation_T": 0.2, "site_moments_μB": {"Pt": 0.28, "O1": 0.14, "O2": 0.16}, "spin_polarisation_at_fermi_level_percent": -67, "whole_band_gap_of_the_insulating_spin_eV": 2.19, "with_spin_orbit": {"sizes_of_spin_moments_μB": {"Pt": 0.25, "O": 0.13}, "net_spin_moment_μB_per_formula_unit": 0.89}, "without_it_on_the_same_k_points": {"sizes_of_spin_moments_μB": {"Pt": 0.28, "O": 0.15}, "net_spin_moment_μB_per_formula_unit": 1.0}, "list_of_orders": [{"order": "parallel spins", "energy_meV_per_magnetic_atom": 0}, {"order": "spins opposed in 1/4 of the Pt–Pt pairs at 3.48 Å, half at 5.36 Å and 1/4 at 5.48 Å", "energy_meV_per_magnetic_atom": 14.0}, {"order": "spins opposed in 1/4 of the Pt–Pt pairs at 3.48 Å, half at 5.36 Å and 3/4 at 5.48 Å", "energy_meV_per_magnetic_atom": 20}, {"order": "spins opposed in all of the Pt–Pt pairs at 5.36 Å (0.3 μB on only half of the Pt)", "energy_meV_per_magnetic_atom": 32}]}, "structure": {"cell": {"a": 6.286, "c": 5.988}, "sites": [["Pt", "4a", 0, 0, 0], ["Al", "4a", 0, 0, 0.4851], ["O", "8b", 0, 0.3013, 0.5044], ["O", "8b", 0, 0.3084, 0.9866]], "relaxed_in": "r²SCAN", "starting_structure": "a calculated one from the Open Quantum Materials Database"}, "ground_state": {"method": "r²SCAN", "program": "dft", "energy_above_hull_meV_per_atom": 13}, "notes_on_the_results": {"notes": ["By their coarse meshes of k-points, the list's energies can be several meV off.", "The polarisation is averaged over about 0.1 eV, and is negative since it favours the minority spin.", "This is the lowest state found from eight collinear starts. The list's distances and energies, per Pt, are from rougher runs with fewer k-points, on the structure relaxed from parallel spins. With the two compared states relaxed and with the full k-points, the best other state of short period lies 19.2 meV per Pt higher. An order that turns over less often, as with two layers up and two down, lies closer to parallel spins, at +13.3 meV per Pt with the full k-points, but isn't counted as the best other state. The list leaves out further states, from +35 up.", "It is a half-metal, with its gap in the majority spin. The polarisation's average reaches an edge of that gap, so the polarisation isn't a half-metal's 100% in the other spin, and the crystal may only be near one.", "Spin–orbit coupling takes the ground state's density of states at the Fermi level from 0.13 to 0.17 per eV per atom."]}}